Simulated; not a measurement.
{"formula": "MnAs2O7", "space_group": "P2_1", "property": "magnetic ordering temperature, exchange couplings and magnons", "method": {"name": "r²SCAN+U (U = 1.7 eV on Mn) fit to collinear orders' energies, with a classical Monte Carlo", "program": "The DFT code and UppASD 6.0.2", "known_error": "On oxides and fluorides with a U it was mostly too low, and came within a quarter of the measured ordering temperature for 7 of 9 in our first test but only 1 of 11 in a second, where it gave 0.1 to 2 times the measured one, and it was far too high for a ferromagnetic iodide."}, "notes": ["These values belong to the calculated collinear order, which may well not be the real one, and another order would have others.", "The couplings are from the energies of collinear orders, with the relaxed crystal held. 17 runs were made, in cells of up to 40 atoms. The k-meshes have 24 to 45 points.", "The model leaves out anisotropy, which can hold a collinear order against a small gain.", "The Curie–Weiss temperature is much rougher than an ordering temperature, and can have the wrong sign where couplings compete.", "A coupling's neighbours are the number of such pairs that an atom of its first site has, on average.", "With the same couplings, quantum spins S would have mean-field and Curie–Weiss temperatures (S + 1)/S times as large as these classical ones.", "With a U the couplings and magnons may still be too strong. Classical spins order too low, which can hide that in the temperature.", "The remaining notes are on the crystal's structure and ground state.", "In our tests on oxides, the gap in r²SCAN with a U missed measured ones by 0.5 eV on average, and was about as often too wide as too narrow.", "r²SCAN+U can choose the wrong magnetic order, or give one to a crystal that really has none."], "caution": "Some of these results are doubtful; see the notes after them.", "values": {"neel_temperature_K": null, "mean_field_temperature_K": null, "curie_weiss_temperature_K": -5.0, "model_keeps_the_order": false, "magnon_bandwidth_meV": null, "mean_spins_with_what_they_induce_μB": {"Mn": 3.0}, "chief_couplings": [{"pair": "Mn–Mn", "distance_Å": 4.85, "neighbours": 2, "spins": "opposed", "J_meV": -0.66}, {"pair": "Mn–Mn", "distance_Å": 5.22, "neighbours": 2, "spins": "opposed", "J_meV": -0.9}, {"pair": "Mn–Mn", "distance_Å": 5.63, "neighbours": 2, "spins": "opposed", "J_meV": 0.27}, {"pair": "Mn–Mn", "distance_Å": 6.21, "neighbours": 2, "spins": "parallel", "J_meV": -0.48}, {"pair": "Mn–Mn", "distance_Å": 6.28, "neighbours": 2, "spins": "parallel", "J_meV": 1.09}, {"pair": "Mn–Mn", "distance_Å": 7.16, "neighbours": 2, "spins": "opposed", "J_meV": -0.08}, {"pair": "Mn–Mn", "distance_Å": 7.47, "neighbours": 2, "spins": "parallel", "J_meV": 0.12}]}, "structure": {"cell": {"a": 4.855, "b": 7.86, "c": 7.156, "beta": 105.8}, "sites": [["Mn", "2a", 0.2235, 0, 0.2321], ["As", "2a", 0.2201, 0.7341, 0.5991], ["As", "2a", 0.3948, 0.3258, 0.0047], ["O", "2a", 0.0748, 0.1928, 0.3297], ["O", "2a", 0.1013, 0.8433, 0.393], ["O", "2a", 0.133, 0.4687, 0.9559], ["O", "2a", 0.3061, 0.1219, 0.028], ["O", "2a", 0.3949, 0.8119, 0.1461], ["O", "2a", 0.4126, 0.886, 0.7607], ["O", "2a", 0.4189, 0.5601, 0.5899]], "relaxed_in": "r²SCAN+U (U = 1.7 eV on Mn)", "starting_structure": "a guess, made by putting other elements into another crystal's structure, and relaxing or resizing it with learned potentials"}, "ground_state": {"method": "r²SCAN+U", "program": "dft", "energy_above_hull_meV_per_atom": 15, "magnetic_order": "antiferromagnetic"}, "notes_on_the_results": {"notes": ["Some of its fitted couplings may be false, so none of these values can be relied on.", "They are fitted to E = −Σ J e·e over pairs of unit vectors, so a positive J favours parallel spins. There are 7 couplings, out to 7.5 Å, which take in those of longer bonds. The fit misses the energies by 0.01 meV per spin, where those energies span 5.5 meV per spin.", "All of one atom's couplings add up to: Mn +4.19 meV. In such a sum each counts as positive where it favours this order. In the model, parallel spins lie 2.7 meV per spin above this order, with the structure held.", "Cooled in UppASD, the model ends in a spiral or canted state, 0.17 meV per spin below this order. That gain is 7.5% of the cooled state's energy. In that state the Mn–Mn pairs at 4.85 Å that are opposed in this order have a mean cosine of −0.22, and the Mn–Mn pairs at 6.21 Å that are parallel in this order have a mean cosine of −0.39.", "In a classical Monte Carlo (UppASD) the cooled state orders at 10 K, against 17 K in mean field. Since that state isn't the collinear order that was calculated, neither of its temperatures is given as a value.", "The fit has strong couplings of opposite signs at about 6.2 Å. They may stand in for a longer bond that it lacks, in which case its ordering temperature and magnons may be far off.", "The remaining notes are on the crystal's structure and ground state.", "The crystal lies 15 meV per atom above another structure of this formula, one from our own calculations in space group P-1."]}, "run_times": {"this_property": ["r²SCAN+U single point, 16 runs (spin-polarised): from 15 s (20 atoms, 45 k-points) to 30 s (40 atoms, 24 k-points) on 16 vCPUs (AMD EPYC), summing to 6.3 min.", "r²SCAN+U single point (20 atoms, 45 k-points, spin-polarised): 36 s on 4 vCPUs (AMD EPYC).", "UppASD, classical Heisenberg Monte Carlo temperature scan with the model's ground state (4 spins and 28 couplings per cell, supercells of some thousands of spins): 17 s on 16 vCPUs (AMD EPYC).", "Together these used 1.8 vCPU-hours."]}}